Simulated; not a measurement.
{"formula": "Cs2CdZnP2", "space_group": "Ibam", "property": "relaxed structure and formation energy", "method": {"name": "r²SCAN+rVV10", "program": "dft", "known_error": "On layered crystals in our tests, it missed measured formation enthalpies by 0.08 eV per atom and volumes by 1.9% on average. Its competing phases and elements may have used any of our builds. Put on one zero, their energies agreed within 0.13 meV per atom in nine of ten, but about one magnetic run in fifty ended in another state."}, "notes": ["A learned potential took the relaxation's first steps, and DFT finished it. No distortion of lower symmetry was looked for, except any that an order of spins or orbitals brings, so the crystal may be unstable against one.", "The hull is built from a list of measured and predicted phases of these elements, in the same method. Most of those were relaxed by a learned potential and then loosely by DFT, which in a few left the potential's cell as it was.", "Our list of phases has no other structure of this formula, so none was compared."], "caution": "Some of these results are doubtful; see the notes after them.", "structure": {"cell": {"a": 6.212, "b": 17.094, "c": 6.189}, "sites": [["Cs", "8j", 0.2424, 0.1761, 0], ["Cd", "4a", 0, 0, 0.25], ["Zn", "4b", 0.5, 0, 0.25], ["P", "8j", 0.2275, 0.4167, 0]], "relaxed_in": "r²SCAN+rVV10", "before_relaxation": {"source": "a calculated one from the Alexandria database", "space_group": "Ibam", "cell": {"a": 6.284, "b": 18.226, "c": 6.261}, "sites": [["Cs", "8j", 0.2454, 0.1669, 0], ["Cd", "4a", 0, 0, 0.25], ["Zn", "4b", 0.5, 0, 0.25], ["P", "8j", 0.228, 0.4206, 0]]}}, "values": {"formation_energy_eV_per_atom": -0.497, "energy_above_hull_meV_per_atom": 23, "cohesive_energy_eV_per_atom": 2.44, "band_gap_eV": 0.48, "gap_is_direct": false, "least_direct_gap_eV": 0.51, "density_g_per_cm3": 5.11, "volume_Å3_per_atom": 27.38, "magnetic_order": "none", "dimensions_of_bonding": 2, "is_polar": false, "nearest_neighbours_Å": {"Zn–P": 2.53, "Cd–P": 2.7, "Cs–P": 3.41}, "neighbours": {"Cs": "5 P (4 at 3.41 to 3.57 and 1 at 4.11 Å), 2 Cd at 3.71 Å, 2 Zn at 3.74 Å and 4 Cs at 4.00 Å [1 more P at 4.44 Å]", "Cd": "4 P at 2.70 Å, 2 Cd at 3.09 Å and 2 Zn at 3.11 Å [CdP₄ tetrahedron, angles 102 to 116°]", "Zn": "4 P at 2.53 Å, 2 Zn at 3.09 Å and 2 Cd at 3.11 Å [ZnP₄ tetrahedron, angles 105 to 112°]", "P": "2 Zn at 2.53 Å, 2 Cd at 2.70 Å and 5 Cs (4 at 3.41 to 3.57 and 1 at 4.11 Å)"}, "lowest_mixture_of_other_formulas": [{"formula": "CsCdP", "space_group": "P4/nmm", "share_of_atoms": 0.5, "formation_energy_eV_per_atom": -0.491, "structure_is_from": "OQMD"}, {"formula": "CsZnP", "space_group": "P6_3/mmc", "share_of_atoms": 0.5, "formation_energy_eV_per_atom": -0.549, "structure_is_by_analogy": true}], "energy_above_that_mixture_meV_per_atom": 23}, "notes_on_the_results": {"notes": ["With a gap as narrow as this crystal's, r²SCAN+rVV10 can put the wrong valley lowest, as it does in Ge.", "Through its 4 P, Cd shares edges with 2 Cd and 2 Zn, and corners with 4 Zn. Through its 4 P, Zn shares edges with 2 Cd and 2 Zn, and corners with 4 Cd. That count leaves out Cs.", "The strongest bonds, judged by their lengths, form layers, and the shortest contact between those is Cs–Cs at 4.00 Å.", "The formation energy is relative to bcc Cs, hcp Cd, hcp Zn and black P (measured enthalpies usually start from red P or else from white P, which lies higher).", "No moments survive from a start with parallel spins.", "The band gap is indirect, from the zone-boundary point k = (0, 1, 0) to Γ. The least direct gap lies at Γ. Here k is in the reciprocal axes of the conventional cell.", "In r²SCAN+rVV10, a gap as narrow as this crystal's is often half the real one, or less."]}, "run_times": {"relaxation_and_ground_state": ["The learned potential PET-MAD, first guess at the structure, which DFT may not use (12 atoms): 17 s on 4 vCPUs (Intel Xeon).", "r²SCAN+rVV10 single point, 2 runs (12 atoms): 15 s (120 k-points) and 20 s (32 k-points, spin-polarised) on 4 vCPUs (Intel Xeon).", "r²SCAN+rVV10 single point (12 atoms, 192 k-points): 14 s on 16 vCPUs (Intel Xeon).", "r²SCAN+rVV10 relaxation (12 atoms, 64 k-points, 6 steps): 15 s on 16 vCPUs (Intel Xeon).", "r²SCAN+rVV10 single point with band energies (12 atoms, 64 k-points, bands at 93 k-points): 11 s on 16 vCPUs (Intel Xeon).", "r²SCAN+rVV10 single point with band energies (12 atoms, 64 k-points, bands at 8 k-points): 16 s on 4 vCPUs (Intel Xeon).", "Together these used 15 vCPU-minutes."]}}